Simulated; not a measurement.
{"step": "CH3NC(CH3)(O)NCH3* → Me-amd* + O*", "abbreviations": {"Me-amd": "N,N'-dimethylacetamidinate, C4H9N2"}, "face": "Ni(111)", "about": "Part of a network of reactions for the thermal atomic layer deposition of Ni on itself. The slab was cut from the crystal at rev-vdW-DF2's lattice (a = 3.497 Å), and is 6.1 Å thick, with its lowest 50% of atoms held. It's a magnet in rev-vdW-DF2, with up to 0.7 μB on an atom, and the learned potentials that proposed its structures take no spin. In rev-vdW-DF2's tests of this slab with Cl, CO and an adatom, a finer k-mesh than the energies' moved an energy of adsorption by up to 0.01 eV (0.8%), a wider cell (where the site was the same) by 0.007 eV (0.4%), and more held layers by 0.01 eV (0.6%), where the percentages are of those energies' mean size. r²SCAN+rVV10 makes the clean slab a stronger magnet than rev-vdW-DF2 does (0.81 μB an atom against 0.65), and can stand apart on it: counted from CH₄ and H₂, it puts a C atom 0.48 eV higher, against at most 0.13 on the pure metals without spin.", "method": "Plane-wave PAW DFT in our DFT code. rev-vdW-DF2 made the structures and vibrations, from starts that learned potentials proposed, and r²SCAN+rVV10, optB88-vdW and RPBE are single points on those structures. optB88-vdW is close kin to rev-vdW-DF2, so their agreement shows little, and RPBE has no dispersion, so it binds large fragments too weakly. A star marks what is adsorbed. Each fragment is alone in its cell on a clean face, where a film that grows is crowded and rough. Energies are electronic, with no zero-point energy unless they say so. The slab is Ni64, with its lowest 32 atoms held, in a cell of 0.85 nm² by 25 Å, with a dipole correction. Its k-mesh is 2×2 shifted for structures and 3×3 shifted for energies, which are extrapolated from a Gaussian smearing of 0.2 eV. Each energy had a search for lower electronic states. rev-vdW-DF2's also tested for a magnet, and the other methods have spin only where it found one. Wavenumbers are with the slab held still, so by the reduced mass the stretch of a bond to one of its atoms is too low, by up to about half where that atom is much the lighter. Reactants and products are each at their lowest found, and apart, from runs that aren't among those timed here. Atoms count as bonded within 1.22 times the sum of their covalent radii plus 0.1 Å, and hollows of different stacking aren't told apart.", "search": "The learned potential PET-MAD began 18 scans and 40 guesses with the bonds half made, and refined the lowest, which it also tried at 24 other places. Another learned potential climbed from 32 copies of the lowest tops. DFT tried 3 of the lowest paths, and a lower one may exist. Moves between sites and conformers are taken to be faster than the step. One calculator jumped between all these structures, which is the likely cause of any warning on its trajectory's energy.", "known_errors": ["Against 15 barriers of small molecules on Ru, Rh, Ir and NiAl, derived from measurements (three are those of functionals that match molecular beams, one of them RPBE), the mean absolute error was 0.41 eV (46% of the mean size) in rev-vdW-DF2, 0.50 (55%) in r²SCAN+rVV10, 0.35 (39%) in optB88-vdW and 0.16 (18%) in RPBE. On average rev-vdW-DF2 put the 7 from the gas 0.56 eV (77%) too low, the 5 splittings on the surface 0.29 eV (31%) too low and the 3 recombinations 0.28 eV (22%) too high. In rev-vdW-DF2, 29 differences between them of over 0.2 eV (0.87 on average) were 58% off, and 86% had the right sign. So rev-vdW-DF2 missed our pass mark (0.2 eV and 25%, with differences under 50% off and 85% right in sign). RPBE met it. Trends between faces are barely tested. No measured case had a halogen, a precursor or a large ligand, or was on Mo or a silicide.", "A random 162 steps were searched again on PET-MAD alone, about three times as hard and from another seed. In rev-vdW-DF2 its top was over 0.1 eV lower (about 14% of a typical barrier) in 24, and that much higher in 11. Only 10 of the lower ones were converged saddles that lead to the products, and those were at most 0.5 eV lower.", "As a test of the program alone, VASP made r²SCAN+rVV10 single points on the same structures for 1099 steps of smaller fragments without spin. Its barriers differed from our DFT code's by a mean 0.004 eV (0.6% of their mean size), and by at most 0.03."], "outcome": "The top is a saddle that was converged on DFT's forces, with a negative curvature along its mode. DFT relaxations from its two sides gave the structures before and after it. Those could stop at 0.05 eV/Å, so either may be a shelf and no true minimum.", "top_above_the_reactants_eV": {"rev-vdW-DF2": 0.37, "r²SCAN+rVV10": 0.12, "optB88-vdW": 0.36, "RPBE": 0.46, "range": "0.34 eV, 104% of their mean size (0.25 eV without RPBE)"}, "reaction_energy_eV": {"rev-vdW-DF2": -1.27, "r²SCAN+rVV10": -1.36, "optB88-vdW": -1.31, "RPBE": -1.43, "range": "0.16 eV, 12% of their mean size (0.09 eV without RPBE)", "signs": "agree"}, "rates": {"about": "By transition-state theory, at kT/h over the highest in free energy of the top and the two sides, with no tunnelling, diffusion or count of equivalent paths. Where two fragments meet, a constant is per site, and is to be multiplied by both coverages. The adsorbate's atoms vibrate harmonically on a rigid slab, with imaginary modes and those under 50 cm⁻¹ raised to that, which understates the entropy of what is loosely bound.", "°C": [200, 300, 400], "forward": {"rev-vdW-DF2_zero_point_change_to_the_top_eV": -0.04, "rev-vdW-DF2_prefactor_over_the_top_at_300_°C_per_s": "1.6e+13", "log10_rate_constant_per_s": {"rev-vdW-DF2": [9.6, 10.3, 10.7], "r²SCAN+rVV10": [12.2, 12.5, 12.6], "optB88-vdW": [9.7, 10.3, 10.8], "RPBE": [8.6, 9.5, 10.1], "range": [3.6, 3.0, 2.5], "range_without_RPBE": [2.6, 2.2, 1.9]}}, "backward": {"rev-vdW-DF2_zero_point_change_to_the_top_eV": -0.04, "rev-vdW-DF2_prefactor_over_the_top_at_300_°C_per_s": "8.6e+11", "log10_rate_constant_per_s": {"rev-vdW-DF2": [-5.2, -2.2, -0.1], "r²SCAN+rVV10": [-3.4, -0.7, 1.2], "optB88-vdW": [-5.5, -2.5, -0.3], "RPBE": [-7.8, -4.3, -1.9], "range": [4.4, 3.6, 3.1], "range_without_RPBE": [2.1, 1.8, 1.5]}}}, "in_rev-vdW-DF2": {"apart": {"CH3NC(CH3)(O)NCH3*": "N to 2 Ni (×2); O to 1 Ni", "Me-amd*": "N to 1 Ni; N to 2 Ni", "O*": "O to 3 Ni"}, "along_the_path": {"before": {"eV_against_the_top_on_the_structures_mesh": -0.02, "parting_C6–O11_Å": 1.51, "bonded": "N to 2 Ni (×2); O to 3 Ni"}, "top": {"eV_against_the_top_on_the_structures_mesh": 0.0, "parting_C6–O11_Å": 1.66, "bonded": "N to 2 Ni (×2); O to 3 Ni"}, "after": {"eV_against_the_top_on_the_structures_mesh": -1.56, "parting_C6–O11_Å": 3.03, "bonded": "N to 1 Ni; O to 3 Ni; N to 2 Ni"}}, "at_the_top": {"bonds_to_the_slab_Å": {"N5–Ni(s)": [1.91, 2.08], "O11–Ni(s)": [1.93, 1.96, 1.99], "N12–Ni(s)": [2.02, 2.08]}, "own_bonds_Å": {"C1–N5": 1.47, "N5–C6": 1.44, "C6–C7": 1.51, "C6–O11": 1.66, "C6–N12": 1.42, "N12–C13": 1.47}, "bader_charge_e": -1.2, "bader_charges_e": {"C1": 0.31, "N5": -0.97, "C6": 0.89, "C7": 0.04, "O11": -0.91, "N12": -0.99, "C13": 0.3}, "work_function_eV": {"clean": 5.33, "with_it": 3.94}, "d_band_centre_of_the_bonded_atoms_when_clean_eV": -1.46, "moment_of_the_cell_μB": {"clean": 41.45, "with_it": 41.95}, "largest_move_of_a_slab_atom_Å": 0.31, "wavenumbers_cm-1": "352i 94 111 131 142 199 229 240 263 274 290 294 354 397 409 426 499 576 593 757 848 1001 1005 1067 1071 1083 1085 1121 1166 1227 1352 1383 1389 1405 1410 1416 1426 1437 1452 2876 2882 2935 2938 2951 2960 2965 3038 3060", "structure_Å": "C1 0.00 0.00 2.67; H2 0.72 0.65 2.13; H3 -0.62 0.65 3.30; H4 0.58 -0.69 3.30; N5 -0.83 -0.71 1.68; C6 -1.85 -1.56 2.23; C7 -1.69 -2.00 3.66; H8 -0.66 -2.34 3.82; H9 -1.92 -1.18 4.36; H10 -2.36 -2.84 3.87; O11 -1.46 -2.94 1.37; N12 -3.16 -1.23 1.77; C13 -4.26 -1.69 2.64; H14 -4.24 -2.78 2.82; H15 -5.22 -1.44 2.15; H16 -4.23 -1.16 3.61; Ni(s) -1.31 0.08 0.01; Ni(s) -0.08 -2.07 0.29; Ni(s) -1.38 -4.36 0.07; Ni(s) -2.76 -2.22 0.05; Ni(s) -3.79 -0.02 0.20"}}, "run_times": ["a search for a fragment's poses with the learned potential PET-MAD (80 atoms): 772 s on 16 vCPUs (AMD EPYC).", "a search for a step's saddles with the learned potential PET-MAD (80 atoms): 2,648 s on 16 vCPUs (Intel Xeon).", "rev-vdW-DF2 search for a saddle and its ends in our DFT code, with the learned potential PET-MAD choosing the steps (80 atoms): 4,054 s on 16 vCPUs (Intel Xeon).", "rev-vdW-DF2 relaxation of a slab in our DFT code (64 atoms): 78 s on 16 vCPUs (AMD EPYC).", "rev-vdW-DF2 single point on a slab in our DFT code, with a search for lower electronic states, 3 runs (64 to 80 atoms): 123 to 510 s each on 16 vCPUs (AMD EPYC, Intel Xeon).", "r²SCAN+rVV10 single point on a slab in our DFT code, with a search for lower electronic states, 2 runs (64 to 80 atoms): 406 to 859 s each on 16 vCPUs (AMD EPYC).", "optB88-vdW single point on a slab in our DFT code, with a search for lower electronic states, 2 runs (64 to 80 atoms): 169 to 463 s each on 16 vCPUs (AMD EPYC, Intel Xeon).", "RPBE single point on a slab in our DFT code, with a search for lower electronic states, 2 runs (64 to 80 atoms): 187 to 614 s each on 16 vCPUs (Intel Xeon).", "searches for saddles and their ends with a learned potential, and not DFT (80 atoms): 18 s on one shared H100.", "rev-vdW-DF2 force constants of an adsorbate by finite differences in our DFT code, 3 runs (80 atoms): 711 to 1,458 s each on 16 vCPUs (AMD EPYC, Intel Xeon)."]}